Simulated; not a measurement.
{"formula": "K4PaPu3O12", "space_group": "I4/mmm", "property": "refractive index and optical absorption", "method": {"name": "r²SCAN by independent particles, moved to HSE06's gap, without excitons, local fields, phonons or spin–orbit coupling", "program": "dft", "known_error": "In our test on PbTe, whose gap spin–orbit coupling nearly closes, this method falsely made it a solar cell of 28% efficiency."}, "notes": ["Spin–orbit coupling, which is left out, splits a partly filled f shell, and may change the gap and this spectrum markedly.", "The onsets share the error of HSE06's gap. We have no test on such magnets, and in our tests on four magnetic dioxides of actinides HSE06 missed the measured gap by 0.3 eV on average.", "Coordinates of k are in the reciprocal axes of the conventional cell.", "The remaining notes are on the crystal's structure and ground state.", "Few compounds of Pa have been made, so a missing competing phase is likelier than usual.", "A partly filled 5f shell has several states in r²SCAN, and a calculation can end in one that is up to 0.1 eV per atom above the lowest, with another gap and another ranking of the magnetic orders. An order of the 5f electrons can distort a crystal far more here than it really does: in our tests it strained a cubic one by 3.5%.", "r²SCAN puts the filled 5f levels of plutonium too high and the empty ones too low, so the real gap may be much wider than r²SCAN's, as it was by 1.5 to 2 eV in our tests of three dioxides.", "The ground state's two gaps alone don't show whether spin–orbit coupling has inverted the bands.", "With spin–orbit coupling a gap in r²SCAN is usually too narrow, unless the bands are inverted, so it needn't be nearer the real one than the gap without.", "r²SCAN can choose the wrong magnetic order, or give one to a crystal that really has none."], "caution": "Some of these results are doubtful; see the notes after them.", "structure": {"cell": {"a": 8.578, "c": 8.596}, "sites": [["K", "8f", 0.25, 0.25, 0.25], ["Pa", "2a", 0, 0, 0], ["Pu", "2b", 0, 0, 0.5], ["Pu", "4c", 0, 0.5, 0], ["O", "4d", 0, 0.5, 0.25], ["O", "4e", 0, 0, 0.2359], ["O", "8i", 0.2612, 0, 0], ["O", "8j", 0.2589, 0.5, 0]], "relaxed_in": "r²SCAN", "starting_structure": "a calculated one from the Alexandria database"}, "values": {"refractive_index_at_long_wavelengths": 2.11, "electronic_permittivity": 4.46, "refractive_index_at_589_nm": 2.23, "refractive_index_at_589_nm_by_polarisation": {"across c": 2.16, "along c": 2.37}, "birefringence_at_long_wavelengths": 0.086, "birefringence_at_589_nm": 0.21, "abbe_number": null, "onset_of_direct_absorption_at_1_per_μm_eV": 2.75, "onset_above_band_gap_eV": 0.35, "onset_of_direct_absorption_at_10_per_μm_eV": 2.83, "direct_absorption_at_589_nm_per_μm": 0, "efficiency_of_an_ideal_solar_cell_0.5_μm_thick_by_direct_absorption_percent": 8.7}, "ground_state": {"method": "r²SCAN", "program": "dft", "energy_above_hull_meV_per_atom": 40, "magnetic_order": "ferrimagnetic", "kind_of_order_is_decided_in_this_method": false}, "notes_on_the_results": {"notes": ["Spin–orbit coupling takes much of r²SCAN's gap, so this spectrum, which lacks it, may be far from the real one.", "Every transition is moved up by 1.79 eV, which makes the least direct gap 2.47 eV, as in HSE06. The band gap in HSE06 is 2.40 eV, and without phonons nothing is absorbed between the two. The calculated cell is nearly 4 copies of a smaller one, whose bands it folds together, so the least direct gap here may be an indirect gap of that smaller cell.", "The transition across r²SCAN's least direct gap, at the zone-boundary point k = (0.5, 0.5, 0) in this cell's folded zone, is forbidden or nearly so: its Kane energy 2|p|²/m is under 0.01 eV. No transition at that point up to 3.0 eV higher has a mean Kane energy of 1 eV.", "The polarisations' onsets lie close together: their spread, from where one reaches 1 per μm to where all do, is 0.03 eV.", "Up to 9 eV, the mean ε₂, smoothed by 0.1 eV, has peaks of 2.7 at 2.9 eV, 1.4 at 4.0 eV and 5.0 at 6.7 eV.", "The mean index rises by 0.1684 from 656 to 486 nm, for an Abbe number of 7.3, which doesn't count, since the crystal absorbs at or near those wavelengths.", "Sunlight (AM1.5G) offers 7.5 mA/cm² above the band gap of 2.40 eV, of which a film 500 nm thick on a mirror, with no reflection at its front, absorbs 4.6 by direct transitions. With only the radiative loss of a perfect absorber with that gap, a film's efficiency would be 8.7%. That is as uncertain as the absorption near the edge.", "The shift exceeds the gap that it corrects, so the strength of the absorption near the edge is uncertain. Where that absorption is strong, the index is uncertain too, even at long wavelengths. In a magnet one shift for all transitions is crude, and those within an ion's own shell, which colour many such crystals, are missing. With Pa and Pu, spin–orbit coupling could lower the edge by anything from almost nothing to about 1.2 eV, and no value from this spectrum is corrected for that. If p, d or f levels of Pa and Pu form a band edge, spin–orbit coupling mixes them, which can brighten a weak or forbidden transition, though not one that parity forbids. r²SCAN misplaces the f levels of Pa and Pu, so the transitions from or to them are unreliable.", "The remaining notes are on the crystal's structure and ground state.", "The crystal's relaxation began in space group Im-3m with 20 atoms in the primitive cell, and didn't keep that symmetry.", "The ground state's moments on plutonium are the spins alone, without the orbital moments that spin–orbit coupling brings. The real moments on plutonium, and their order, may be quite different, or they may vanish.", "The magnetic order is undecided, since most of the net moment is that of Pu spins, alone or in chains or layers, on which the other spins' couplings largely cancel, and no order was obtained that differs only in that these alternate."]}, "run_times": {"this_property": ["HSE06 single point with band energies, 2 runs (20 atoms, 3×3×3 k-mesh, bands at 5 k-points, spin-polarised): 3.3 to 4.4 min each on 16 vCPUs (Intel Xeon).", "PBEsol+U single point, 2 runs (20 atoms, 2×2×2 k-mesh, spin-polarised): 23 to 24 s each on 4 vCPUs (Intel Xeon).", "PBEsol+U search for the lowest filling of the orbitals (20 atoms, 2×2×2 k-mesh, spin-polarised, light settings): 1.7 min on 4 vCPUs (Intel Xeon).", "r²SCAN single point with independent-particle optics, 2 runs (20 atoms, 5×5×5 k-mesh, spin-polarised): 48 s (1 k-point for the optics, 75 empty bands) and 10 min (114 empty bands, k·p interpolation between the k-points) on 16 vCPUs (Intel Xeon).", "Together these used 5.1 vCPU-hours."]}}